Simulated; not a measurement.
{"reaction": "GaH2(OMe) → GaH3 + HCHO", "what": "β-Hydride elimination from OMe in dihydrido(methoxo)gallium, in the gas", "ligands": {"OMe": "methoxo"}, "about": "Each species is calculated as one uncharged molecule in vacuum, in its lowest form found, whatever its form in a real solid, liquid or vapour. Molecules are chosen to fill series, and some have never been made.", "series": ["β-Hydride elimination from OMe in MH2(OMe), in the gas", "β-Hydride elimination from X in GaH2X, in the gas", "β-Hydride elimination from OMe in Ga(OMe)Z2, in the gas"], "method": {"program": "The DFT code, in Gaussian basis sets, with all electrons and scalar relativity (X2C).", "structures": "Shapes, conformers and spins were searched with the learned potential OrbMol-v2. The lowest few of each spin were then relaxed in PBE0-D3(BJ), which also gave the harmonic vibrations. That used x2c-TZVPPall on C and H, and the energies' basis on other atoms.", "energies": "Single points on those structures, each with a search for lower electronic states, in x2c-TZVPPall (quadruple zeta from K on) with added diffuse functions, and with no counterpoise correction. Open shells are unrestricted, and so is a singlet where that lowers it. Each species has the spin that is lowest in ωB97M-V, which is the main method. ωB97M(2) is a double hybrid.", "CCSD(T)": "On restricted Hartree–Fock orbitals, in x2c-TZVPPall, plus MP2's change on going to x2c-QZVPPall with added diffuse functions. Hf to Hg instead have cc-pwCVTZ-PP and cc-pwCVQZ-PP, with core potentials. The valence is correlated, with any shells just under it, and the rest is frozen. It isn't extrapolated to a complete basis.", "thermal_terms": "An ideal gas at 1 bar, of rigid rotors with PBE0-D3(BJ)'s unscaled harmonic vibrations. The entropy of modes under about 100 cm⁻¹ is damped by Grimme's formula. Only one conformer counts, so entropies and free energies of floppy molecules are rough. All the methods share these terms, and the spin–orbit shift.", "charges_and_bond_orders": "Intrinsic charges and spin populations come from the DFT code's own form of intrinsic atomic orbitals, and bond orders are Wiberg–Mayer indices in similar orbitals.", "spin_orbit_coupling": "Only degenerate radicals' first-order lowering is counted, from their PBE0 orbitals, or for a free atom from the DFT code's built-in PBE atom."}, "check_against_measurements": "This kind of step is unchecked, as the check had no such case. On 16 measured enthalpies of reductive elimination (of H2, CH4, SiH4 or a halogen, mostly from groups 13 and 14), ωB97M-V is off by a mean of 11 kJ/mol (3.7%), and passes the marks that were set beforehand.", "check_of_the_search": "Of 139 random reactions that were searched again, with 2.5 times the effort and other random starts, 0 of 263 species and 2 of 32 saddles came out over 4 kJ/mol lower. The largest fall in a barrier was 41 kJ/mol (13%). The reaction enthalpies moved by a mean of 0.1 kJ/mol (0.04%). That leaves out 1 whose repeat hadn't ended.", "products_less_reactants": {"enthalpy_at_298_K_kJ_per_mol": {"ωB97M-V": 147.9, "PBE0-D3(BJ)": 157.9, "r²SCAN-D4": 159.4, "ωB97M(2)": 151.2, "CCSD(T)": 150.5}, "agreement": "The 5 values agree on its sign. They span 12 kJ/mol, or 8% of ωB97M-V's.", "its_parts_kJ_per_mol": {"ωB97M-V electronic energy": 169.0, "spin–orbit shift": 0.0, "PBE0-D3(BJ) zero-point energy": -25.5, "heating to 298 K": 4.4}, "PBE0-D3(BJ)_entropy_at_298_K_J_per_mol_K": 134, "ωB97M-V_Gibbs_energy_at_1_bar_kJ_per_mol": {"298 K": 108, "500 K": 81, "700 K": 54}, "D3(BJ)_dispersion's_part_of_PBE0's_value_kJ_per_mol": 4.2}, "barrier": {"path": "One step, in the reactant's spin, in which a hydrogen moves from the ligand's β carbon to the centre, through a four-membered ring. No other mechanism was searched, and one may be faster.", "search": "It's the lowest found in 16 tries with the learned potential OrbMol-v2, refined in PBE0-D3(BJ). It was followed downhill to both sides in PBE0-D3(BJ) too.", "check_against_measurements": "This reaction counts as unchecked, as the check had too few cases like it. A check on 9 measured activation energies (of β-hydride elimination from alkyls of B, Al and Ga, and of the decay of SiH4, Si2H6 and GeH4) missed its marks, as only 5 gave a saddle in PBE0. With ωB97M-V added for such saddles, 9 of the same cases give one, and ωB97M-V is off by a mean of 10 kJ/mol (6.3%), and most on Si2H6, whose saddle lies under its products. Its changes between like molecules are 83% off, and too few are clear for a verdict.", "notes": ["In enthalpy the saddle lies below the separate products, so parting those takes more than this barrier."], "from_the_separate_reactants_to_the_saddle_without_tunnelling": {"enthalpy_at_298_K_kJ_per_mol": {"ωB97M-V": 142.0, "PBE0-D3(BJ)": 141.8, "r²SCAN-D4": 133.0, "ωB97M(2)": 145.8, "CCSD(T)": 146.3}, "agreement": "The 5 values agree on its sign. They span 13 kJ/mol, or 9% of ωB97M-V's.", "its_parts_kJ_per_mol": {"ωB97M-V electronic energy": 158.6, "spin–orbit shift": 0.0, "PBE0-D3(BJ) zero-point energy": -15.9, "heating to 298 K": -0.8}, "PBE0-D3(BJ)_entropy_at_298_K_J_per_mol_K": -5, "ωB97M-V_Gibbs_energy_at_1_bar_kJ_per_mol": {"298 K": 143, "500 K": 144, "700 K": 145}, "D3(BJ)_dispersion's_part_of_PBE0's_value_kJ_per_mol": -0.8}, "saddle_in_PBE0-D3(BJ)": {"imaginary_wavenumber_cm⁻¹": 237, "breaking": [{"bond": "C–H", "length_Å": 1.991, "order": 0.15}, {"bond": "Ga–O", "length_Å": 2.175, "order": 0.3}], "forming": [{"bond": "Ga–H", "length_Å": 1.621, "order": 0.72}], "moving_hydrogen's_intrinsic_charge_e": -0.16, "centre's_intrinsic_charge_e": 0.47, "atoms_Å": "Ga 0.000 0.000 0.000; H -0.956 0.091 1.204; H -0.209 0.349 -1.485; C 2.252 0.616 0.685; O 1.438 1.538 0.547; H 2.446 0.169 1.670; H 2.945 0.341 -0.122; H 1.227 -1.032 0.241"}}, "rates": {"method": "Transition-state theory for this one path, with no tunnelling or recrossing. It's capped where the step or its reverse would outrun the collisions of hard spheres 5 Å across. It's the forward rate alone, in the high-pressure limit, so a small molecule at a reactor's pressure can be far slower, and a surface far faster. The rates aren't checked against measurements, and an error of 10 kJ/mol changes one 8-fold at 300 °C. The methods share their entropies, whose error can be tenfold too, and isn't in the spread.", "200 °C": {"log10_of_the_rate_per_s": {"ωB97M-V": -2.9, "PBE0-D3(BJ)": -2.9, "r²SCAN-D4": -1.9, "ωB97M(2)": -3.4, "CCSD(T)": -3.4}, "spread_across_methods_in_powers_of_ten": 1.5, "in_ωB97M-V": {"set_by": "the saddle", "ΔH_kJ_per_mol": 142, "log10_of_the_prefactor_of_exp(−ΔH/RT)_per_s": 12.7}}, "300 °C": {"log10_of_the_rate_per_s": {"ωB97M-V": -0.1, "PBE0-D3(BJ)": -0.1, "r²SCAN-D4": 0.7, "ωB97M(2)": -0.5, "CCSD(T)": -0.5}, "spread_across_methods_in_powers_of_ten": 1.2, "in_ωB97M-V": {"set_by": "the saddle", "ΔH_kJ_per_mol": 142, "log10_of_the_prefactor_of_exp(−ΔH/RT)_per_s": 12.8}}, "400 °C": {"log10_of_the_rate_per_s": {"ωB97M-V": 1.9, "PBE0-D3(BJ)": 1.9, "r²SCAN-D4": 2.6, "ωB97M(2)": 1.6, "CCSD(T)": 1.6}, "spread_across_methods_in_powers_of_ten": 1.0, "in_ωB97M-V": {"set_by": "the saddle", "ΔH_kJ_per_mol": 142, "log10_of_the_prefactor_of_exp(−ΔH/RT)_per_s": 12.9}}}, "species": [{"species": "GaH2(OMe)", "name": "dihydrido(methoxo)gallium", "formula": "CH5GaO", "spin": "singlet", "starts_relaxed": {"by the learned potential": 24, "by DFT, until clearly higher": 3}, "in_PBE0-D3(BJ)": {"bonds_to_the_centre": [{"ligand": "H", "count": 1, "distances_Å": {"Ga–H": 1.549}, "bond_order": 0.91, "relaxed_force_constant_N_per_m": 231, "ligand's_intrinsic_charge_e": -0.17}, {"ligand": "H", "count": 1, "distances_Å": {"Ga–H": 1.539}, "bond_order": 0.94, "relaxed_force_constant_N_per_m": 242, "ligand's_intrinsic_charge_e": -0.15}, {"ligand": "OMe", "count": 1, "distances_Å": {"Ga–O": 1.775}, "bond_order": 0.9, "relaxed_force_constant_N_per_m": 376, "ligand's_intrinsic_charge_e": -0.43}], "angles_degrees": {"H–Ga–H": [131], "H–Ga–O": [114, 115]}, "centre's_charge_e": {"intrinsic": 0.75, "Bader": 1.38}, "dipole_moment_D": 1.14, "highest_filled_level_eV": -7.87, "orbital_gap_eV": 6.61, "zero_point_energy_kJ_per_mol": 144.8, "entropy_at_298_K_J_per_mol_K": 303, "strongest_harmonic_infrared_bands_[cm⁻¹,km/mol]": [[623, 196], [722, 108], [1133, 171], [1997, 117], [2045, 139]], "atoms_Å": "Ga 0.000 0.000 0.000; H -0.509 -1.209 0.824; H -0.741 0.952 -0.955; C 2.590 -0.380 0.994; O 1.729 0.363 0.172; H 3.040 0.272 1.749; H 3.400 -0.810 0.395; H 2.083 -1.201 1.516"}}, {"species": "GaH3", "name": "gallium trihydride", "formula": "H3Ga", "spin": "singlet", "starts_relaxed": {"by the learned potential": 16, "by DFT, until clearly higher": 3}, "in_PBE0-D3(BJ)": {"bonds_to_the_centre": [{"ligand": "H", "count": 3, "distances_Å": {"Ga–H": 1.554}, "bond_order": 0.95, "relaxed_force_constant_N_per_m": 228, "ligand's_intrinsic_charge_e": -0.16}], "angles_degrees": {"H–Ga–H": [120]}, "centre's_charge_e": {"intrinsic": 0.47, "Bader": 1.18}, "dipole_moment_D": 0.0, "highest_filled_level_eV": -8.59, "orbital_gap_eV": 6.77, "zero_point_energy_kJ_per_mol": 49.2, "entropy_at_298_K_J_per_mol_K": 218, "strongest_harmonic_infrared_bands_[cm⁻¹,km/mol]": [[732, 157], [766, 275], [1989, 496]], "atoms_Å": "Ga 0.000 0.000 0.000; H 0.301 0.939 -1.200; H 1.107 -0.299 1.048; H -1.408 -0.639 0.152"}}, {"species": "HCHO", "name": "formaldehyde", "formula": "CH2O", "smiles": "C=O", "spin": "singlet"}], "run_times": ["search over shapes, conformers and spins, with the learned potential OrbMol-v2, 3 runs (4 to 8 atoms): 12 to 19 s each on 4 vCPUs (AMD EPYC, Intel Xeon).", "PBE0-D3(BJ) relaxations and vibrations, in the DFT code, 3 runs (4 to 8 atoms): 8 to 187 s each on 4 vCPUs (AMD EPYC).", "single points in four functionals, with PBE0's charges and bond orders, in the DFT code, 4 runs (4 to 8 atoms): 11 to 49 s each on 4 vCPUs (AMD EPYC).", "CCSD(T) in a triple-zeta basis, and MP2 in a quadruple-zeta one, in the DFT code, 2 runs (8 atoms): 19 to 20 s each on 8 vCPUs (AMD EPYC).", "CCSD(T) in a triple-zeta basis, and MP2 in a quadruple-zeta one, in the DFT code, 2 runs (4 atoms): 4 to 6 s each on 4 vCPUs (AMD EPYC).", "search for the saddle point, with the learned potential OrbMol-v2 (8 atoms): 78 s on 4 vCPUs (AMD EPYC).", "PBE0-D3(BJ) saddle search and vibrations, in the DFT code (8 atoms): 205 s on 4 vCPUs (AMD EPYC)."]}